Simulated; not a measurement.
{"material": "a (100) superlattice of rutile TiO₂ and ZrO₂, with 1 and 1 planes of cations in turn, stress-free", "wanted": "its permittivity, soft modes and gap, as a capacitor's dielectric", "series": ["a (100) superlattice of rutile TiO₂ and another oxide, with 1 and 1 planes of cations in turn, stress-free: that oxide changes", "a (hkl) superlattice of rutile TiO₂ and ZrO₂, with 1 and 1 planes of cations in turn, stress-free: the layers' plane changes", "a (100) superlattice of rutile TiO₂ and ZrO₂, stress-free: the number of planes of each changes"], "method": "Plane-wave PAW DFT in VASP 6.6.1 (a patched build, r10 and r13), at 0 K and without spin, in a neutral periodic cell, Ti₄Zr₄O₁₆. It has a cutoff of 600 eV, mostly the GW potentials, a correction for Pulay stress, and 16 k-points, moved a quarter of a step off Γ. The learned potential PET-MAD searched for distortions from 34 shaken starts, and PBEsol relaxed its lowest 2 minima and went on from the lowest. Each functional relaxed the atoms and the lattice itself, and went on downhill wherever a vibration at Γ was unstable, alone or with a strain, whose stiffness was taken from the learned potential. So only distortions with this cell's period were tried. Force constants are by central differences: along all 69 directions in PBEsol, and along the soft and polar ones (12 in r²SCAN+rVV10 and 12 in the LDA) in the others, with PBEsol's between the rest. Optical permittivities and Born charges are by perturbation theory, which VASP doesn't have for meta-GGAs. So each permittivity that is labelled r²SCAN+rVV10 has that functional's structure and forces, but PBEsol's optical part and Born charges on that structure. For fields of 1 MV/cm, the atoms are relaxed at fixed strain under the field's forces on their zero-field Born charges, with the symmetry that the field leaves. Gaps are on a finer mesh through Γ. A hybrid's is for the r²SCAN+rVV10 structure, as PBEsol's gap there plus the hybrid's change from it on a coarse mesh. The dielectric-dependent hybrid is PBE0 with its share of exact exchange set to 1 over PBEsol's mean optical permittivity there. In the LDA the force constants and the relaxations in a field have a real-space grid twice as fine as the structure's, since the force on Zr is sensitive to it.", "definitions": "Permittivities are relative and at fixed strain, for one domain with classical ions at 0 K, and have no part from moving walls, hopping defects or carriers. a, b and c are the conventional axes of the ideal rutile structure, as this cell deforms them. Where it shears them, values along a, b and c are along the three perpendicular directions that lie nearest to them. A mean is a third of the trace. A numerical range is for every force constant being 0.1 eV/Å² stiffer or softer, and a permittivity is given as over a value where a direction that carries a dipole is too flat to resolve. The permittivity between two fields is the change in electric displacement over the change in field, each applied to the relaxed cell. An axis's soft mode is the lowest transverse vibration that gives at least a tenth of the ions' permittivity along it, or else the one that gives most. Where several give about a tenth, a slight change in the forces can change which that is. A negative frequency is an imaginary one. A polar distortion is one that allows a polarisation which the ions on their ideal sites wouldn't, and may be only a dopant's off-centring. Shifts are from the nearest ideal sites, less the anions' mean shift. Their polarisation has no part from the electrons, and includes that of the atoms that move around a dopant or vacancy, which isn't ferroelectricity. Space groups hold within 0.012 Å, and coordinations are Hoppe's effective ones. A cell's framework is the bonds of the cations on Ti's sites, up to 1.3 times each one's mean length. The cell counts as its phase while it keeps most of the ideal framework's bonds, gains few others, and keeps roughly its shape, so it may be tilted, distorted, or rebuilt around a dopant.", "known_errors": ["Against measurements, where the first method is judged by marks that were set beforehand. In these checks alone, a cell with any polar distortion counts as having a 1/ε of 0, since none of the measured crystals is ferroelectric.", "1/ε of rutile, anatase, SnO₂ and GeO₂ at room temperature, in r²SCAN+rVV10, PBEsol and the LDA: 7 values are off by a mean 27%, 31% and 21%, or with signs −23%, −31% and −19% (mark 20%). That misses.", "1/ε of rutile, titanates and BaZrO₃ under 50 K, in r²SCAN+rVV10, PBEsol and the LDA: 6 values are off by a mean 32%, 49% and 31%, or with signs −27%, −49% and −2.7% (mark 20%). That misses.", "1/ε between undoped oxides or their axes, in r²SCAN+rVV10, PBEsol and the LDA: 20 changes are off by 23%, 24% and 26% of their mean size (mark 50%); the sign is right in 20, 20 and 20 of 20 (mark 80%). That passes. Scored again afterwards, with each polar cell's own permittivity: 20 changes are off by 24%, 26% and 26% of their mean size; the sign is right in 20, 19 and 20 of 20.", "SrTiO₃'s permittivity between ±1 MV/cm at room temperature, from a fit that is probably extrapolated, and which of two directions in rutile a field lowers more, in r²SCAN+rVV10, PBEsol and the LDA: 1 value is off by 39%, 54% and 17%, or with signs 39%, 54% and 17% (mark 30%); the sign is right in 1, 1 and 1 of 1 (mark 100%). That misses.", "Undoped oxides' soft modes at room temperature, in r²SCAN+rVV10, PBEsol and the LDA: 11 values are off by a mean 17%, 27% and 15%, or with signs −14%, −27% and −9% (mark 15%). That misses.", "Undoped oxides' lattice constants at room temperature, in r²SCAN+rVV10, PBEsol and the LDA: 12 values are off by a mean 0.2%, 0.3% and 1.2%, or with signs −0.2%, −0.3% and −1.2% (mark 0.5%). That passes.", "Undoped oxides' optical permittivity, which for the first method is PBEsol's on its structure, in r²SCAN+rVV10, PBEsol and the LDA: 7 values are off by a mean 15%, 16% and 15%, or with signs 15%, 16% and 15% (mark 10%). That misses.", "Undoped oxides' gaps, mostly optical ones, in HSE06, the dielectric-dependent hybrid, r²SCAN+rVV10, PBEsol and the LDA: 18 values are off by a mean 8%, 6%, 29%, 42% and 40%, or with signs −2.6%, 3.0%, −29%, −42% and −40% (mark 10%); 11 changes are off by 38%, 20%, 38%, 48% and 43% of their mean size (mark 50%); the sign is right in 10, 11, 10, 9 and 10 of 11 (mark 80%). That passes.", "No superlattice has a check against measurements.", "Undoped rutile TiO₂ is much too soft here. Its permittivity in r²SCAN+rVV10 is about 270 along a and 440 along c, against a measured 90 and 167 at room temperature, and 115 and 251 at 4 K (Samara and Peercy). So it probably turns polar too readily with strain or dopants. In PBEsol even the stress-free crystal distorts, by its vibration at (½, ½, ¼), which the real one doesn't.", "A ferroelectric cell's permittivity is that of one frozen domain. So a dopant or strain that makes it more polar can lower it here, and yet raise it at room temperature, by bringing the Curie point nearer. No such permittivity has a check against measurements.", "A finer k-mesh moved a soft mode's force constant by up to 0.1 eV/Å² in rutile, anatase and SrTiO₃, which is about 3% of a permittivity of 100, and 30% of one of 1,000. Equivalent axes can differ by as much. Four cases were repeated whole on finer meshes, which moved their gaps by under 1%.", "In the first 63 repeats in Quantum ESPRESSO, with other potentials, PBEsol's 1/ε differed by a median 3%. Soft crystals differed more: KTaO₃'s permittivity was about 330 here and 2,500 there, and BaO's 109 and 75.", "The learned potential slightly favours polar forms. Of the first 135 cells that were searched again from another seed, two ended lower, by 1 and 4 meV per formula unit. "], "doubts": ["Some of these results are doubtful; see the notes after them."], "static_permittivity_normal_to_the_layers": {"r²SCAN+rVV10": 42.2, "PBEsol": 42.2, "LDA": 41.5}, "static_permittivity_along_a_b_c": {"r²SCAN+rVV10": [42.2, 42.2, 44.6], "PBEsol": [42.2, 42.2, 42.5], "LDA": [41.5, 41.5, 45.6]}, "mean_static_permittivity": {"r²SCAN+rVV10": 43.0, "PBEsol": 42.3, "LDA": 42.9}, "optical_permittivity_along_a_b_c": {"PBEsol on the r²SCAN+rVV10 structure": [5.78, 5.78, 6.11], "PBEsol": [5.7, 5.7, 6.06], "LDA": [5.82, 5.82, 6.21]}, "normal to the layers": {"static_permittivity's_numerical_range": {"r²SCAN+rVV10": [41.5, 42.8], "PBEsol": [41.5, 42.9], "LDA": [40.9, 42.2]}, "permittivity_between_fields_of_±1_MV_per_cm": {"r²SCAN+rVV10": 42.1, "PBEsol": 42.1, "LDA": 41.6}, "polarisation_gained_in_each_field_uC_per_cm2": {"r²SCAN+rVV10": [3.64, 3.64], "PBEsol": [3.64, 3.64], "LDA": [3.6, 3.6]}, "energy_stored_in_each_field_J_per_cm3": {"r²SCAN+rVV10": [1.81, 1.81], "PBEsol": [1.81, 1.81], "LDA": [1.8, 1.8]}}, "soft_mode_along_a_b_c_per_cm": {"r²SCAN+rVV10": [185, 185, 42], "PBEsol": [177, 177, 61], "LDA": [182, 182, 50]}, "its_share_of_the_ions'_permittivity": {"r²SCAN+rVV10": [0.41, 0.41, 0.31], "PBEsol": [0.35, 0.35, 0.22], "LDA": [0.41, 0.41, 0.25]}, "the_cell's_lowest_and_highest_optical_vibration_per_cm": {"PBEsol": [61, 800]}, "gap_eV": {"r²SCAN+rVV10": 3.01, "PBEsol": 2.62, "LDA": 2.54, "HSE06": 4.21, "dielectric-dependent hybrid": 4.2}, "dielectric-dependent_hybrid's_share_of_exact_exchange": 0.17, "space_group": {"r²SCAN+rVV10": "Cmc2_1, with a polar distortion", "PBEsol": "Cmc2_1, with a polar distortion", "LDA": "Cmc2_1, with a polar distortion"}, "a_b_c_A": {"r²SCAN+rVV10": [4.718, 4.718, 3.155], "PBEsol": [4.722, 4.722, 3.147], "LDA": [4.681, 4.681, 3.119]}, "angles_deg": {"r²SCAN+rVV10": [90.0, 90.0, 91.6], "PBEsol": [90.0, 90.0, 91.7], "LDA": [90.0, 90.0, 91.4]}, "volume_per_formula_unit_A3": {"r²SCAN+rVV10": 35.1, "PBEsol": 35.06, "LDA": 34.16}, "mean_polar_shift_of_Ti_along_a_b_c_A": {"r²SCAN+rVV10": [0.0, 0.0, 0.231], "PBEsol": [0.0, 0.0, 0.239], "LDA": [0.0, 0.0, 0.212]}, "polarisation_of_the_ions'_shifts_by_formal_charges_uC_per_cm2": {"r²SCAN+rVV10": 22.5, "PBEsol": 23.5, "LDA": 21.0}, "what_explains_them_in_r²SCAN+rVV10": {"by_element": {"Zr": {"mean_bond_A": 2.088, "shortest_bond_A": 2.073, "coordination": 6.0, "largest_shift_A": 0.06, "mean_PBEsol_born_charge_along_a_b_c_e": [6.06, 6.06, 6.44]}, "Ti": {"mean_bond_A": 1.922, "shortest_bond_A": 1.808, "coordination": 4.9, "largest_shift_A": 0.24, "mean_PBEsol_born_charge_along_a_b_c_e": [5.44, 5.44, 5.85]}, "O": {"largest_shift_A": 0.08, "mean_PBEsol_born_charge_along_a_b_c_e": [-2.87, -2.87, -3.07]}}, "framework's_bonds": {"ideal": 48, "lost": 0, "new": 0}, "valence_edge": {"over_the_mean_potential_at_the_oxygen_cores_eV": 122.43, "elements'_shares": {"O": 0.99}}, "conduction_edge": {"over_the_mean_potential_at_the_oxygen_cores_eV": 125.44, "elements'_shares": {"Ti": 0.8, "Zr": 0.13, "O": 0.07}}}, "changes": {"from": "rutile TiO₂, stress-free", "1000 over the mean static permittivity": {"r²SCAN+rVV10": 20.2, "PBEsol": 21.5, "LDA": 19.2, "methods_agree_on_the_sign": "yes"}, "the gap, in eV": {"r²SCAN+rVV10": 0.8, "PBEsol": 0.75, "LDA": 0.7, "HSE06": 0.81, "dielectric-dependent hybrid": 1.2, "methods_agree_on_the_sign": "yes"}}, "r²SCAN+rVV10_structure": {"cell_A": [[4.652, 4.652, 0.0], [4.782, -4.782, 0.0], [-4.717, 0.065, -6.31]], "fractional_positions": {"Zr": "0.3770 0.8852 0.7540; 0.1270 0.6188 0.2540; 0.8770 0.3852 0.7540; 0.6270 0.1188 0.2540", "Ti": "0.2350 0.2248 0.4700; 0.9850 0.9952 0.9700; 0.7350 0.7248 0.4700; 0.4850 0.4952 0.9700", "O": "0.3771 0.1937 0.7541; 0.3806 0.5739 0.7613; 0.0469 0.7519 0.5053; 0.4585 0.7519 0.5053; 0.1271 0.3104 0.2541; 0.1306 0.9373 0.2613; 0.2085 0.5035 0.0053; 0.8806 0.0739 0.7613; 0.8771 0.6937 0.7541; 0.5469 0.2519 0.5053; 0.9585 0.2519 0.5053; 0.6306 0.4373 0.2613; 0.2969 0.0035 0.0053; 0.7085 0.0035 0.0053; 0.6271 0.8104 0.2541; 0.7969 0.5035 0.0053"}}, "notes_on_the_results": {"doubts": ["In r²SCAN+rVV10, PBEsol and the LDA the cell is polar, so its permittivity may be a frozen ferroelectric's, and far from that at room temperature."]}, "run_times": ["a search with the learned potential PET-MAD (24 atoms): 94 s on 16 vCPUs (AMD EPYC).", "PBEsol relaxation in VASP, 3 runs (24 atoms): 160 to 475 s each on 16 vCPUs (AMD EPYC, Intel Xeon).", "PBEsol forces on displaced atoms in VASP, 3 runs (24 atoms): 652 to 1,030 s each on 16 vCPUs (AMD EPYC, Intel Xeon).", "r²SCAN+rVV10 relaxation in VASP, 2 runs (24 atoms): 829 to 1,552 s each on 16 vCPUs (AMD EPYC).", "PBEsol permittivity and Born charges by perturbation theory in VASP, 2 runs (24 atoms): 1,309 to 1,488 s each on 16 vCPUs (AMD EPYC).", "r²SCAN+rVV10 forces on displaced atoms in VASP, 3 runs (24 atoms): 825 to 1,136 s each on 16 vCPUs (AMD EPYC, Intel Xeon).", "LDA relaxation in VASP (24 atoms): 323 s on 16 vCPUs (AMD EPYC).", "LDA forces on displaced atoms in VASP, 2 runs (24 atoms): 578 to 909 s each on 16 vCPUs (AMD EPYC, Intel Xeon).", "r²SCAN+rVV10 relaxation under constant forces in VASP (24 atoms): 1,346 s on 16 vCPUs (Intel Xeon).", "r²SCAN+rVV10 levels on a fine mesh in VASP (24 atoms): 985 s on 16 vCPUs (AMD EPYC).", "PBEsol relaxation under constant forces in VASP (24 atoms): 359 s on 16 vCPUs (AMD EPYC).", "PBEsol levels on a fine mesh in VASP, 2 runs (24 atoms): 266 to 298 s each on 16 vCPUs (AMD EPYC).", "LDA permittivity and Born charges by perturbation theory in VASP (24 atoms): 1,524 s on 16 vCPUs (AMD EPYC).", "LDA relaxation under constant forces in VASP (24 atoms): 304 s on 16 vCPUs (Intel Xeon).", "LDA levels on a fine mesh in VASP (24 atoms): 374 s on 16 vCPUs (AMD EPYC).", "HSE06 single point in VASP (24 atoms): 828 s on 32 vCPUs (AMD EPYC).", "dielectric-dependent hybrid single point in VASP (24 atoms): 386 s on 32 vCPUs (Intel Xeon)."]}